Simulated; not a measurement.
{"formula": "SrCrO(AsO4)", "space_group": "C2/c", "property": "altermagnetism and spin splitting", "method": {"name": "r²SCAN+U (U = 1 eV on Cr)", "program": "dft", "known_error": "Its classing of a given order agreed with a second analysis for all 137 antiferromagnets in our tests, so it is as sure as the calculated order and structure."}, "notes": ["The remaining notes are on the crystal's structure and ground state.", "In our tests on oxides, the gap in r²SCAN with a U missed measured ones by 0.5 eV on average, and was about as often too wide as too narrow.", "r²SCAN+U can choose the wrong magnetic order, or give one to a crystal that really has none."], "values": {"is_altermagnet": false, "largest_spin_moment_within_a_sphere_μB": 2.28, "best_other_order_less_best_altermagnet_meV_per_magnetic_atom": -1.5}, "structure": {"cell": {"a": 6.819, "b": 9.055, "c": 7.138, "beta": 113.54}, "sites": [["Sr", "4e", 0, 0.3276, 0.25], ["Cr", "4a", 0, 0, 0], ["As", "4e", 0, 0.6875, 0.25], ["O", "4e", 0, 0.0666, 0.25], ["O", "8f", 0.1022, 0.2078, 0.6134], ["O", "8f", 0.1838, 0.425, 0.9219]], "relaxed_in": "r²SCAN+U (U = 1 eV on Cr)", "starting_structure": "a calculated one from the Alexandria database"}, "ground_state": {"method": "r²SCAN+U", "program": "dft", "energy_above_hull_meV_per_atom": 63, "magnetic_order": "antiferromagnetic"}, "notes_on_the_results": {"notes": ["In the calculated order, spins are opposed in all of the Cr–Cr pairs at 3.57 Å. The real crystal's pattern can be another.", "It isn't an altermagnet, since a translation takes one spin's atoms to the other's, which makes the two spins' bands the same at every k-point. Of the orders that were searched, the best altermagnet lies 1.5 meV per Cr higher. That compares the best order of each sort on the structure and k-points of the search's rougher runs, and so leaves out what each gains by relaxing."]}}